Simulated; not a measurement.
{"formula": "LiYRuH6", "space_group": "F-43m", "property": "refractive index and optical absorption", "method": {"name": "r²SCAN by independent particles, moved to HSE06's gap, without excitons, local fields, phonons or spin–orbit coupling", "program": "dft", "known_error": "In our tests on 54 crystals with direct gaps over 1.2 eV, it missed the refractive index measured below the gap by 3% on average, while Abbe numbers were about a quarter too high, and absorption near the edge was often only half the measured."}, "notes": ["If this gap lies between the filled and the empty d levels of Ru, excitations within that shell can absorb light far below it.", "The onsets share the error of HSE06's gap. In our tests on 13 compounds of Ru, Rh or Os without moments, to which it gave under 2.3 eV, HSE06's gap was always wider than the measured one, by 0.35 eV on average.", "The remaining notes are on the crystal's structure and ground state.", "The gap in r²SCAN is typically 20 to 30% too narrow, by our tests."], "caution": "Some of these results are doubtful; see the notes after them.", "structure": {"cell": {"a": 6.844}, "sites": [["Li", "4a", 0, 0, 0], ["Y", "4b", 0.5, 0.5, 0.5], ["Ru", "4c", 0.25, 0.25, 0.25], ["H", "24g", 0.0032, 0.25, 0.25]], "relaxed_in": "r²SCAN", "starting_structure": "a calculated one, made by putting other elements into a structure from the Materials Project or the Crystallography Open Database and relaxing it with the learned potential PET-OMat"}, "values": {"refractive_index_at_long_wavelengths": 2.24, "electronic_permittivity": 5.0, "refractive_index_at_589_nm": 2.31, "abbe_number": 25, "onset_of_direct_absorption_at_1_per_μm_eV": 4.25, "onset_above_band_gap_eV": 0.2, "onset_of_direct_absorption_at_10_per_μm_eV": 5.63, "direct_absorption_at_589_nm_per_μm": 0, "efficiency_of_an_ideal_solar_cell_0.5_μm_thick_by_direct_absorption_percent": 0.0}, "ground_state": {"method": "r²SCAN", "program": "dft", "energy_above_hull_meV_per_atom": 0, "magnetic_order": "none"}, "notes_on_the_results": {"notes": ["Every transition is moved up by 1.03 eV, which makes the least direct gap 4.09 eV, as in HSE06. The band gap in HSE06 is 4.05 eV, and without phonons nothing is absorbed between the two.", "The transition across r²SCAN's least direct gap, at X, is weak: its Kane energy 2|p|²/m is 0.10 eV, as a mean over polarisations. That is summed over the 2 transitions within about 0.03 eV of the lowest. The first transition at that point whose mean Kane energy is 1 eV or more lies 1.54 eV higher.", "Up to 11 eV, the mean ε₂, smoothed by 0.1 eV, has peaks of 13 at 6.0 eV, 12 at 7.1 eV and 7.7 at 9.7 eV.", "Spin–orbit coupling, which is left out, narrows the band gap by 0.06 eV, and may move the onsets by as much."]}, "run_times": {"this_property": ["HSE06 single point (9 atoms, 4×4×4 k-mesh): 4 s on 16 vCPUs (AMD EPYC).", "r²SCAN single point with independent-particle optics (9 atoms, 6×6×6 k-mesh, 50 bands, k·p interpolation between the k-points): 10 s on 4 vCPUs (AMD EPYC).", "r²SCAN single point with independent-particle optics (9 atoms, 6×6×6 k-mesh, 1 k-point for the optics, 24 empty bands): 4 s on 4 vCPUs (AMD EPYC).", "Together these used 2.0 vCPU-minutes."]}}